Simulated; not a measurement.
{"formula": "AgAu6Zn4", "space_group": "I-42m", "property": "Mössbauer parameters", "of": {"nucleus": "197Au"}, "method": {"name": "r²SCAN", "program": "dft", "known_error": "Those of linear gold(I) were 11 to 38% too small, and those of square-planar gold(III) up to 1.9 mm/s off, most of all where the measured one is near zero."}, "notes": ["Spin–orbit coupling is left out, which can move the gradients at and beside Au. In our tests it moved some heavy elements' by next to nothing, and Bi's in Bi₂Se₃ by over half."], "structure": {"cell": {"a": 5.344, "c": 13.415}, "sites": [["Ag", "2a", 0, 0, 0], ["Au", "4c", 0, 0.5, 0], ["Au", "8i", 0.2313, 0.2313, 0.1747], ["Zn", "8i", 0.2147, 0.2147, 0.3647]], "relaxed_in": "r²SCAN", "starting_structure": "a calculated one from the Alexandria database"}, "values": {"sites": {"Au1": {"isomer_shift_mm_per_s": null, "quadrupole_splitting_mm_per_s": 1.91, "Vzz_1e21_V_per_m2": 17.1, "asymmetry": 0.56, "Vzz_axis": "at right angles to c"}, "Au2": {"isomer_shift_mm_per_s": null, "quadrupole_splitting_mm_per_s": -1.0, "Vzz_1e21_V_per_m2": -9.23, "asymmetry": 0.32, "Vzz_axis": "at 13° to its shortest bond (to Zn)"}}}, "ground_state": {"method": "r²SCAN", "program": "dft", "energy_above_hull_meV_per_atom": 93, "magnetic_order": "none"}, "notes_on_the_results": {"notes": ["The parameters are for atoms at rest. Velocities are for the γ ray of 77.3 keV. The splitting has the sign of eQVzz, for the ground level's tabulated quadrupole moment Q of +547 mb (Stone, IAEA, INDC(NDS)-0833, 2021). A site's number counts its element's sites in the structure's order.", "At Au1 the isomer shift comes out as +2.14 mm/s.", "At Au2 the isomer shift comes out as +1.96 mm/s.", "By Löwdin's projections in the DFT code, Au1's d orbitals hold 9.79 electrons, and dxy + dx²−y² − (dxz + dyz)/2 − dz² is −0.03, with z along the axis of Vzz; Au2's d orbitals hold 9.80 electrons, and dxy + dx²−y² − (dxz + dyz)/2 − dz² is +0.01, with z along the axis of Vzz. These counts move charge from anions to cations, so they compare only between sites with like neighbours, and to about 0.03 electron. A positive imbalance makes Vzz more positive, but uneven p orbitals, which aren't counted, often outweigh it.", "The isomer shift is against a source in Pt, from the density at the nucleus by a straight line that is fitted to the measured shifts of 12 sites. It misses those by nearly a fifth of their range, so the shift isn't given as a value."]}, "run_times": {"this_property": ["r²SCAN single point with electric field gradients (11 atoms, 972 k-points): 44 s on 4 vCPUs (Intel Xeon).", "r²SCAN single point with electric field gradients on a coarser k-mesh as a check (11 atoms, 512 k-points): 35 s on 4 vCPUs (Intel Xeon).", "r²SCAN single point (11 atoms, 512 k-points): 76 s on 4 vCPUs (Intel Xeon).", "Together these used 10 vCPU-minutes."]}}